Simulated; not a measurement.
{"formula": "LaCuTeS", "space_group": "P2_1/c", "property": "point defect", "of": {"defect": "F on S's site"}, "method": {"name": "HSE06 supercell at one k-point, with the atoms held where r²SCAN left them after a search in PBEsol, and corrected for its size", "program": "VASP 6.6.1, with our DFT code for the band gap and the permittivities, and pydefect 0.10.1 for the correction", "known_error": "Twenty donors' levels were 0.13 eV from measured ones on average, but the eight deeper than 0.1 eV were 0.3 off and the worst 1.2."}, "notes": ["Charges from +1 to −1 were calculated, in a supercell of 48 atoms whose images lie 10.2 Å apart. There, at one mean-value k-point, away from Γ, VASP relaxed nine defect structures with PBEsol, and then, with r²SCAN, the best at each charge that the defect held. A relaxation stops, often at its first step in the second functional, once it is predicted to gain under 4 meV more in the first or 8 meV in the second, and that gain is counted. One that runs out of steps may have up to 50 meV left. The size correction (after Kumagai and Oba) uses a static permittivity of 20 to 26 by axis.", "Only the nearest neighbours are listed, so longer bonds may be left out.", "A shallow level's depth isn't the hybrid's own, since the model takes its mass and permittivity from the study in r²SCAN.", "The remaining notes are on the crystal's structure and ground state.", "r²SCAN puts Cu's and Ag's filled d levels too high, so such a compound's gap is typically 0.6 to 1.1 eV too narrow, and can close.", "With spin–orbit coupling a gap in r²SCAN is usually too narrow, so it needn't be nearer the real one than the gap without."], "caution": "Some of these results are doubtful; see the notes after them.", "structure": {"cell": {"a": 6.514, "b": 7.792, "c": 7.512, "beta": 94.69}, "sites": [["La", "4e", 0.1428, 0.0292, 0.2765], ["Cu", "4e", 0.4289, 0.6541, 0.4564], ["Te", "4e", 0.3805, 0.1088, 0.7228], ["S", "4e", 0.0948, 0.7277, 0.4999]], "relaxed_in": "r²SCAN", "starting_structure": "a measured one from the Crystallography Open Database"}, "values": {"host_band_gap_eV": 1.07, "stable_charges": [1, 0], "transition_levels": [{"charges": "+1/0", "above_valence_band_eV": 1.05, "below_conduction_band_eV": 0.01, "kind": "shallow donor"}]}, "ground_state": {"method": "r²SCAN", "program": "our DFT code", "energy_above_hull_meV_per_atom": 0, "magnetic_order": "none"}, "notes_on_the_results": {"notes": ["VASP then ran HSE06 on two of the defect's structures and on the perfect cell, with the atoms held. Those are the states that were stable in r²SCAN or might become so, and the hybrid hasn't tested any other charge. The valence-band top is the perfect cell's highest level, moved by r²SCAN's step from its k-point to the true top, and the gap of 1.1 eV is HSE06's by our DFT code. These values leave out spin–orbit coupling, which narrows the ground state's gap by 0.14 eV.", "As the Fermi level rises through the gap, the defect's charge goes from +1 to 0. (+1/0) is shallow: no deeper state of its electron was found, and a hydrogen-like model with a calculated band mass of 0.43 free-electron masses binds it by roughly 0.012 eV. No negative state was found to be stable in the gap.", "Counting from the valence-band top, the study from r²SCAN's energies, in the same gap, has (+1/0) shallow, about 0.012 eV from the conduction-band bottom by a hydrogen-like model.", "At a charge of +1, it has 2 La at 2.43 to 2.48 Å and 1 Cu at 2.94 Å, where S had 1 Cu at 2.30 Å and 4 La at 2.88 to 3.04 Å (of which 2 La are now 3.37 to 3.51 Å away), and lies 0.6 Å off the site.", "In HSE06 some of the charge is in a band at a charge of 0, so that state is left out.", "Much of the conduction-band bottom lies on La, whose 4f levels r²SCAN misplaces, so the defect's levels are less sure than usual. At a charge of −1 the extra electrons spread widely from each of the search's usual starting structures that settled in PBEsol, whose conduction band lies too low. So three distorted starting structures were relaxed again at a k-point where that band lies 0.36 eV higher. None gave a settled structure with those electrons localised in the gap. A DX centre isn't ruled out.", "These further numbers aren't settled. A state at a charge of 0 isn't counted, since some of the charge is in a band. If it is counted, then by HSE06's own states, at +1 and 0, (+1/0) lies 0.23 eV inside the conduction band. The energy of so spread an electron depends on the cell. At its one k-point, the perfect crystal's lowest empty level lies 0.45 eV above the conduction-band bottom, and the electron gains up to 0.11 eV by exchange with itself."]}, "run_times": {"this_property": ["Our DFT code, r²SCAN single point (16 atoms, 24 k-points): 17 s on 4 vCPUs (AMD EPYC).", "Our DFT code, HSE06 single point, 2 runs (16 atoms, 48 k-points): 2.9 min each on 32 vCPUs (AMD EPYC).", "Our DFT code, r²SCAN single point with band energies (16 atoms, 54 k-points, bands at 4 k-points): 23 s on 4 vCPUs (AMD EPYC).", "Our DFT code, r²SCAN DFPT Γ-point phonons, permittivity and Born charges with their ground state (16 atoms, 112 k-points, further k-points of its own for the field's response): 10 min on 16 vCPUs (AMD EPYC).", "pydefect, finite-size charge corrections, 9 runs: 2 to 3 s each on 4 vCPUs, summing to 23 s.", "Its runs, timed or not, include those on the perfect crystal, and the semilocal search for the defect's structures."]}}